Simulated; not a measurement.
{"formula": "BaZr4Se8", "space_group": "R-3m", "property": "electric field gradients and quadrupole couplings", "method": {"name": "r²SCAN+rVV10", "program": "dft", "known_error": "In our tests on 74 crystals, 83 quadrupole couplings of various elements lay typically 10% from the measured ones, and within 25% four times in five, though small ones can be far off."}, "notes": ["The gradients are for atoms at rest. Vzz is the tensor's principal value of largest size. A coupling is the size of eQVzz/h, for the isotope's tabulated quadrupole moment Q (Stone, IAEA, INDC(NDS)-0833, 2021). A site's number counts its element's sites in the structure's order."], "caution": "Some of these results are doubtful; see the notes after them.", "structure": {"cell": {"a": 7.554, "c": 23.399}, "sites": [["Ba", "3a", 0, 0, 0], ["Zr", "3b", 0, 0, 0.5], ["Zr", "9d", 0.5, 0, 0.5], ["Se", "6c", 0, 0, 0.2346], ["Se", "18h", 0.1641, 0.8359, 0.5688]], "relaxed_in": "r²SCAN+rVV10", "starting_structure": "a calculated one from the Alexandria database"}, "values": {"sites": {"Ba": {"Vzz_1e21_V_per_m2": -7.73, "asymmetry": 0.0, "Vzz_axis": "along c", "isotope": "137Ba", "quadrupole_coupling_size_MHz": 44.1, "highest_NQR_line_MHz": 22.1}, "Zr1": {"Vzz_1e21_V_per_m2": -3.51, "asymmetry": 0.0, "isotope": "91Zr", "quadrupole_coupling_size_MHz": 14.9, "highest_NQR_line_MHz": 4.48}, "Zr2": {"Vzz_1e21_V_per_m2": -3.19, "asymmetry": 0.1, "isotope": "91Zr", "quadrupole_coupling_size_MHz": 13.6, "highest_NQR_line_MHz": 4.06}, "Se1": {"Vzz_1e21_V_per_m2": null}, "Se2": {"Vzz_1e21_V_per_m2": -0.72, "asymmetry": 0.08}}}, "ground_state": {"method": "r²SCAN+rVV10", "program": "dft", "energy_above_hull_meV_per_atom": 20, "magnetic_order": "none"}, "notes_on_the_results": {"notes": ["In 10²¹ V/m², Vzz comes out as −0.05 (asymmetry 0.00) at Se1. That isn't given as a value, since it changes much with the k-points.", "At Zr1, Zr2 and Se2, a coarser mesh of k-points may change the gradient by up to a quarter, or by 0.04 × 10²¹ V/m² where it is small."]}, "run_times": {"this_property": ["r²SCAN+rVV10 single point with electric field gradients, 2 runs (13 atoms): 12 s (245 k-points) and 18 s (675 k-points) on 16 vCPUs (AMD EPYC)."]}}